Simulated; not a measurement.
{"formula": "KTlCrO4", "space_group": "Cmcm", "property": "spin–orbit splittings at the band edges", "method": {"name": "r²SCAN with spin–orbit coupling", "program": "dft", "known_error": "In our tests on 11 semiconductors with no atom heavier than tellurium, r²SCAN's split-off energies were typically 5% under the measured ones (in Carrier and Wei, arXiv:cond-mat/0403409), while its gaps are usually too narrow, and its spin splittings have had only one test against measurement (Sakano et al., arXiv:1205.3005)."}, "notes": ["The bands, and so the gap, were made self-consistent with spin–orbit coupling, with no atom moved.", "The crystal has an inversion, which with time reversal keeps every level twofold, so no band's spins are split.", "Coordinates of k are in the reciprocal axes of the conventional cell.", "The remaining notes are on the crystal's structure and ground state.", "The gap in r²SCAN is typically 20 to 30% too narrow, by our tests."], "structure": {"cell": {"a": 6.254, "b": 10.216, "c": 8.075}, "sites": [["K", "4c", 0, 0.3094, 0.25], ["Tl", "4a", 0, 0, 0], ["Cr", "4c", 0, 0.6451, 0.25], ["O", "8f", 0, 0.2623, 0.5845], ["O", "8g", 0.2148, 0.5508, 0.25]], "relaxed_in": "r²SCAN", "starting_structure": "a calculated one from the Alexandria database"}, "values": {"r²SCAN_gap_without_the_coupling_eV": 2.02, "r²SCAN_gap_with_the_coupling_eV": 1.98, "valence_top_at": "Γ", "conduction_bottom_at": "zone-boundary point k = (0, 1, 0)", "valence_spin_splitting_meV": 0, "valence_spin_splitting_coefficient_α_eV_Å": 0, "conduction_spin_splitting_meV": 0, "conduction_spin_splitting_coefficient_α_eV_Å": 0}, "ground_state": {"method": "r²SCAN", "program": "dft", "energy_above_hull_meV_per_atom": 31, "magnetic_order": "none"}, "notes_on_the_results": {"notes": ["Without the coupling, neither edge is a threefold level that lies clear of the other bands, so no split-off energy is given."]}, "run_times": {"this_property": ["r²SCAN+SOC single point with band energies (14 atoms, 48 k-points, with a search for the band edges over many further k-points): 14 s on 16 vCPUs (Intel Xeon)."]}}